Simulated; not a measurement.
{"formula": "SrCrF5", "space_group": "C2/c", "property": "electronic permittivity and Born charges", "method": {"name": "HSE06 perturbation theory, with the ions held, on the structure from r²SCAN+U (U = 1 eV on Cr), in its magnetic order", "program": "dft", "known_error": "In our tests of HSE06 on 15 magnetic insulators, beside four in which it gave no value or didn't finish, the electronic permittivity was typically 6% from the measured one, and no crystal's mean error was much over 10%, except in two compounds of Eu, whose values were 20 and 51% too high."}, "notes": ["The indices and the reflectance, at normal incidence, hold well below the gap and above the vibrations, and the polarisability is by Clausius and Mossotti's relation. A single permittivity is a mean over directions, and the single index and the reflectance follow from the mean electronic permittivity. The principal indices are listed lowest first, and the birefringence is their spread.", "Tensors have x along a and y in the plane of a and b, and a Born tensor is that of the atom at its site's listed position, with a row for each direction of the field. An element's sites are numbered in the structure's order.", "The structure's stability wasn't tested in HSE06.", "The remaining notes are on the crystal's structure and ground state.", "In our tests on five chlorides and bromides, the gap in r²SCAN with a U was up to 1.5 eV too narrow. We have tested no fluoride, whose gap may be several eV too narrow.", "r²SCAN+U can choose the wrong magnetic order, or give one to a crystal that really has none."], "caution": "The crystal's structure or ground state is in some doubt; see the notes after the results.", "structure": {"cell": {"a": 9.304, "b": 6.719, "c": 7.722, "beta": 114.6}, "sites": [["Sr", "4e", 0, 0.4531, 0.25], ["Cr", "4a", 0, 0, 0], ["F", "4e", 0, 0.0628, 0.25], ["F", "8f", 0.0124, 0.282, 0.9723], ["F", "8f", 0.2209, 0.0203, 0.613]], "relaxed_in": "r²SCAN+U (U = 1 eV on Cr)", "starting_structure": "a calculated one from the Alexandria database"}, "values": {"electronic_permittivity": 2.12, "refractive_index": 1.46, "principal_refractive_indices": [1.444, 1.453, 1.468], "birefringence": 0.023, "reflectance_below_the_gap": 0.034, "electronic_polarisability_Å3_per_formula_unit": 7.11, "electronic_permittivity_tensor": [[2.14, 0, 0.03], [0, 2.11, 0], [0.03, 0, 2.1]], "born_charges_e": [{"site": "Sr", "mean": 2.53, "tensor": [[2.61, 0, 0.09], [0, 2.54, 0], [0.1, 0, 2.43]]}, {"site": "Cr", "mean": 3.21, "tensor": [[3.26, -0.18, 0.04], [-0.08, 3.15, 0.07], [0.03, 0.2, 3.21]]}, {"site": "F1", "mean": -1.15, "tensor": [[-0.77, 0, 0.65], [0, -0.79, 0], [0.65, 0, -1.9]]}, {"site": "F2", "mean": -1.15, "tensor": [[-0.67, -0.09, 0.18], [-0.08, -1.81, 0.11], [0.18, 0.13, -0.96]]}, {"site": "F3", "mean": -1.14, "tensor": [[-1.88, -0.12, -0.57], [-0.1, -0.64, -0.03], [-0.57, -0.03, -0.91]]}]}, "ground_state": {"method": "r²SCAN+U", "program": "dft", "energy_above_hull_meV_per_atom": 25, "magnetic_order": "antiferromagnetic"}, "notes_on_the_results": {"notes": ["The remaining notes are on the crystal's structure and ground state.", "The crystal lies 25 meV per atom above another structure of this formula, one built by analogy with a form of BaCrF₅, in space group P2_12_12_1.", "In rougher runs, whose k-points may differ, another magnetic order lies only 2.7 meV per Cr above the one that is given, and has a gap in r²SCAN+U that is about 0.4 eV narrower."]}, "run_times": {"this_property": ["HSE06 single point (14 atoms, 12 k-points, spin-polarised): 15 s on 16 vCPUs (AMD EPYC).", "HSE06 DFPT permittivity and Born charges with their ground state (14 atoms, 12 k-points, further k-points of its own for the field's response, spin-polarised): 5.2 min on 16 vCPUs (AMD EPYC).", "Together these used 87 vCPU-minutes."]}}